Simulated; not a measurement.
{"formula": "ScGa3N4", "space_group": "Cm", "property": "Raman spectrum", "method": {"name": "harmonic modes at Γ, from force constants, Born charges and Raman tensors by perturbation theory in r²SCAN, with Placzek's formula for a powder's areas at 532 nm and 300 K, off resonance", "program": "The DFT code, with our own scripts for the modes, their symmetries and their areas", "known_error": "In our tests on 40 insulators, half of 110 measured Raman lines were met within 1.4%, and nine in ten within 7%; the line of largest area was the one that is measured strongest in 8 of 10 crystals (whose spectra we took from memory), and no efficiency was set against a measured one."}, "notes": ["Strongest means of largest area. Widths aren't calculated, and a narrow line may stand taller.", "Only a few kinds of bond are examined in naming a mode's motion, so it may also stretch others.", "The remaining notes are on the crystal's structure and ground state.", "The gap in r²SCAN is typically 20 to 30% too narrow, by our tests."], "caution": "Some of these results are doubtful; see the notes after them.", "structure": {"cell": {"a": 11.922, "b": 3.263, "c": 5.664, "beta": 118.33}, "sites": [["Sc", "2a", 0, 0, 0], ["Ga", "2a", 0.2433, 0, 0.9038], ["Ga", "2a", 0.4974, 0, 0.4916], ["Ga", "2a", 0.7493, 0, 0.4161], ["N", "2a", 0.057, 0, 0.7067], ["N", "2a", 0.3067, 0, 0.3015], ["N", "2a", 0.5645, 0, 0.242], ["N", "2a", 0.8014, 0, 0.8011]], "relaxed_in": "r²SCAN", "starting_structure": "an ordered model of a disordered alloy, made by putting other elements into a structure from the Materials Project or the Crystallography Open Database and relaxing it with the learned potential PET-OMat"}, "values": {"lines_allowed_by_symmetry": 21, "strongest_line_cm-1": 597, "strongest_line_percent_of_area": 16, "strongest_line_efficiency_1e-9_per_cm_per_sr": 61, "total_efficiency_1e-9_per_cm_per_sr": 380, "lines": [{"frequency_cm-1": 140, "symmetry": "A″", "area_percent_of_strongest": 9, "kinetic_energy_and_motion": "Ga 65%, Sc 20%"}, {"frequency_cm-1": 143, "symmetry": "A′", "area_percent_of_strongest": 14, "kinetic_energy_and_motion": "Ga 74%"}, {"frequency_cm-1": 160, "symmetry": "A′", "area_percent_of_strongest": 12, "kinetic_energy_and_motion": "Ga 58%, Sc 30%"}, {"frequency_cm-1": 164, "symmetry": "A″", "area_percent_of_strongest": 21, "kinetic_energy_and_motion": "Ga 81%"}, {"frequency_cm-1": 165, "symmetry": "A′", "area_percent_of_strongest": 6, "kinetic_energy_and_motion": "Ga 78%"}, {"frequency_cm-1": 181, "symmetry": "A″", "area_percent_of_strongest": 5, "kinetic_energy_and_motion": "Ga 53%, Sc 34%"}, {"frequency_cm-1": 312, "symmetry": "A′", "area_percent_of_strongest": 5, "kinetic_energy_and_motion": "Ga 98%"}, {"frequency_cm-1": 344, "symmetry": "A′", "area_percent_of_strongest": 18, "kinetic_energy_and_motion": "Ga 57%, Sc 37%"}, {"frequency_cm-1": 364, "symmetry": "A′", "area_percent_of_strongest": 8, "kinetic_energy_and_motion": "Ga 54%, Sc 40%"}, {"frequency_cm-1": 490, "symmetry": "A′", "area_percent_of_strongest": 39, "kinetic_energy_and_motion": "N 84%, Ga 15%; stretches Ga–N"}, {"frequency_cm-1": 502, "symmetry": "A′", "area_percent_of_strongest": 35, "kinetic_energy_and_motion": "N 86%; stretches Ga–N"}, {"frequency_cm-1": 502, "symmetry": "A″", "area_percent_of_strongest": 34, "kinetic_energy_and_motion": "N 85%; stretches Ga–N"}, {"frequency_cm-1": 530, "symmetry": "A″", "area_percent_of_strongest": 40, "kinetic_energy_and_motion": "N 91%; stretches Ga–N"}, {"frequency_cm-1": 548, "symmetry": "A″", "area_percent_of_strongest": 27, "kinetic_energy_and_motion": "N 89%; stretches Ga–N"}, {"frequency_cm-1": 553, "symmetry": "A′", "area_percent_of_strongest": 31, "kinetic_energy_and_motion": "N 88%; stretches Ga–N"}, {"frequency_cm-1": 567, "symmetry": "A′", "area_percent_of_strongest": 35, "kinetic_energy_and_motion": "N 83%; stretches Sc–N"}, {"frequency_cm-1": 591, "symmetry": "A′", "area_percent_of_strongest": 41, "kinetic_energy_and_motion": "N 81%, Sc 18%; stretches Sc–N and Ga–N"}, {"frequency_cm-1": 597, "symmetry": "A″", "area_percent_of_strongest": 100, "kinetic_energy_and_motion": "N 79%, Sc 21%; stretches Sc–N"}, {"frequency_cm-1": 642, "symmetry": "A′", "area_percent_of_strongest": 26, "kinetic_energy_and_motion": "N 97%; stretches Ga–N"}, {"frequency_cm-1": 655, "symmetry": "A′", "area_percent_of_strongest": 30, "kinetic_energy_and_motion": "N 99%; stretches Ga–N"}, {"frequency_cm-1": 700, "symmetry": "A′", "area_percent_of_strongest": 91, "kinetic_energy_and_motion": "N 99%; stretches Sc–N and Ga–N"}], "optical_modes_by_where_symmetry_allows_them": {"Raman and infrared": "14A′ + 7A″"}, "mean_electronic_permittivity": 5.77}, "ground_state": {"method": "r²SCAN", "program": "dft", "energy_above_hull_meV_per_atom": 135, "magnetic_order": "none"}, "notes_on_the_results": {"notes": ["The line at 700 cm⁻¹ is 91% as strong as the strongest, so a small error could make them change places.", "In the vibration at 597 cm⁻¹, with the largest move of an atom taken as 0.1 Å, the first-order changes of length include −0.02 to +0.02 Å for Ga–N (1.93 to 2.01 Å long, and changing most at 1.97) and −0.10 to +0.10 Å for Sc–N (2.03 to 2.08 Å long, and changing most at 2.03).", "With a least direct gap of only 2.67 eV in r²SCAN, the Raman strengths are rough, and in our test a gap of 1.2 eV gave ZnO the wrong strongest line. They grow fast as a gap narrows, so any error in the gap shows in them, and a laser of 2.33 eV that is near the real gap, or above it, gives other strengths, by resonance.", "Polar modes are given at their transverse frequencies, with only the Raman area that is scattered within about 15 cm⁻¹ of those. Their longitudinal and oblique waves scatter at other frequencies, up to 739 cm⁻¹, and are left out of the lines, the total and the shares.", "A separate calculation of its harmonic spectrum, by frozen waves, found no imaginary mode at its own wavevectors."]}, "run_times": {"this_property": ["r²SCAN DFPT Γ-point phonons, permittivity and Born charges with their ground state (8 atoms, 160 k-points, further k-points of its own for the field's response): 17 s on 16 vCPUs (AMD EPYC).", "r²SCAN DFPT Raman tensors and χ⁽²⁾ with their ground state (8 atoms, 196 k-points, 1,008-point k-mesh for the density and further k-points of its own for the field's response): 1.8 min on 16 vCPUs (AMD EPYC).", "Together these used 34 vCPU-minutes."]}}